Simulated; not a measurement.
{"formula": "CsPuGeSe3", "space_group": "P2_1/m", "property": "magnetic ground state among collinear orders", "method": {"name": "r²SCAN+rVV10", "program": "dft", "known_error": "On compounds of Ce, Yb and the actinides in our tests, it told rightly whether a magnet has a net moment or is an antiferromagnet in 29 of 41, and gave moments to 30 of 43 that have no magnetic order."}, "notes": ["The moments are spins alone, and a site's is that within a sphere whose radius is about 0.4 of its atom's shortest bond.", "A label such as Se1 counts that element's sites, in the structure's order.", "The values with spin–orbit coupling rest on a further run, with no atom moved and the spins started along c. All the others leave it out. A small change in an actinide's spin doesn't show that the coupling matters little.", "A partly filled 5f shell has several states in r²SCAN, and a calculation can end in one that is up to 0.1 eV per atom above the lowest, with another gap and another ranking of the magnetic orders.", "The moments on plutonium are the spins alone, without the orbital moment, which opposes the spin and is usually as large or larger. The real moments on plutonium, and their order, may be quite different, or they may vanish. With five 5f electrons plutonium's real moment is about 1 μB at most, and with six it is zero, so a larger spin here doesn't mean a larger real moment.", "r²SCAN puts the filled 5f levels of plutonium too high and the empty ones too low, so the real gap may be much wider than r²SCAN's.", "The ground state's two gaps alone don't show whether spin–orbit coupling has inverted the bands.", "With spin–orbit coupling a gap in r²SCAN+rVV10 is usually too narrow, unless the bands are inverted, so it needn't be nearer the real one than the gap without."], "caution": "Some of these results are doubtful; see the notes after them.", "values": {"magnetic_order": "ferromagnetic", "kind_of_order_is_decided_in_this_method": false, "net_moment_μB_per_formula_unit": 5.0, "magnetisation_T": 0.29, "site_moments_μB": {"Pu": 4.8, "Se1": -0.04, "Se2": -0.07}, "with_spin_orbit": {"sizes_of_spin_moments_μB": {"Pu": 4.63}, "net_spin_moment_μB_per_formula_unit": 4.86}, "without_it_on_the_same_k_points": {"sizes_of_spin_moments_μB": {"Pu": 4.8}, "net_spin_moment_μB_per_formula_unit": 5.0}, "list_of_orders_from_another_structure_or_filling": [{"order": "spins opposed in all of the Pu–Pu pairs at 4.13 Å, half at 4.15 Å, half at 8.48 Å and half at 8.81 Å", "energy_meV_per_magnetic_atom": -13.3}, {"order": "parallel spins", "energy_meV_per_magnetic_atom": 0}, {"order": "spins opposed in none of the Pu–Pu pairs at 4.13 Å, none at 4.15 Å, all at 8.48 Å and none at 8.81 Å", "energy_meV_per_magnetic_atom": 0.0}, {"order": "spins opposed in none of the Pu–Pu pairs at 4.13 Å, none at 4.15 Å, all at 8.48 Å and all at 8.81 Å", "energy_meV_per_magnetic_atom": 0.0}]}, "structure": {"cell": {"a": 9.092, "b": 4.085, "c": 11.572, "beta": 110.61}, "sites": [["Cs", "2e", 0.2402, 0.25, 0.2842], ["Pu", "2e", 0.64, 0.25, 0.1583], ["Ge", "2e", 0.1245, 0.25, 0.5578], ["Se", "2e", 0.1117, 0.25, 0.7648], ["Se", "2e", 0.5992, 0.25, 0.8988], ["Se", "2e", 0.682, 0.25, 0.4236]], "relaxed_in": "r²SCAN+rVV10", "starting_structure": "a calculated one from the Alexandria database"}, "ground_state": {"method": "r²SCAN+rVV10", "program": "dft", "energy_above_hull_meV_per_atom": 48}, "notes_on_the_results": {"notes": ["By their coarse meshes of k-points, the list's energies can be several meV off.", "The runs in the list of orders had another structure, spin state or filling of the orbitals than the ground state, so their energies don't measure the coupling of its spins.", "The magnetic order is undecided, since the lowest states are too close to rank with confidence. One of them has opposed spins and no net moment, and the values are for another.", "This is the lowest state found from nine collinear starts. The list's distances and energies, per Pu, are from rougher runs with fewer k-points, on the structure to which parallel spins first relaxed. With the two compared states relaxed and with the full k-points, the best other state (spins opposed in none of the pairs at 4.13 Å, all at 4.15 Å, all at 8.48 Å and all at 8.81 Å) lies 0.4 meV per Pu higher. The gap depends on the order: in r²SCAN+rVV10 and on the same k-points, another state, with opposed spins and no net moment, has a gap that is 0.07 eV wider. The list leaves out further states, from 0.0 up.", "Parallel spins gain 31 meV per Pu by a distortion that changes the crystal's symmetry, to which an opposed order led, and the comparison allows for that. Much of that gain may come from another filling of the f orbitals, and not from the atoms' moves."]}}